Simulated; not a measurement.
{"formula": "Ag4AlF7", "space_group": "C2/m", "property": "electric field gradients and quadrupole couplings", "method": {"name": "r²SCAN", "program": "dft", "known_error": "In our tests on 74 crystals, 83 quadrupole couplings of various elements lay typically 10% from the measured ones, and within 25% four times in five, though small ones can be far off."}, "notes": ["The gradients are for atoms at rest. Vzz is the tensor's principal value of largest size. A coupling is the size of eQVzz/h, for the isotope's tabulated quadrupole moment Q (Stone, IAEA, INDC(NDS)-0833, 2021). A site's number counts its element's sites in the structure's order.", "The remaining notes are on the crystal's structure and ground state.", "r²SCAN puts Cu's and Ag's filled d levels too high, so such a compound's gap is typically 1 to 2 eV too narrow, and can close."], "caution": "Some of these results are doubtful; see the notes after them.", "values": {"sites": {"Ag1": {"Vzz_1e21_V_per_m2": -7.23, "asymmetry": 0.81}, "Ag2": {"Vzz_1e21_V_per_m2": -3.05, "asymmetry": 0.52}, "Al": {"Vzz_1e21_V_per_m2": 2.63, "asymmetry": 0.22, "Vzz_axis": "along b (towards a neighbouring F)", "isotope": "27Al", "quadrupole_coupling_size_MHz": 9.32, "highest_NQR_line_MHz": 2.77}, "F1": {"Vzz_1e21_V_per_m2": 10.7, "asymmetry": 0.13}, "F2": {"Vzz_1e21_V_per_m2": 6.17, "asymmetry": 0.97}, "F3": {"Vzz_1e21_V_per_m2": -4.2, "asymmetry": 0.98}, "F4": {"Vzz_1e21_V_per_m2": -2.76, "asymmetry": 0.78}}}, "structure": {"cell": {"a": 16.901, "b": 3.755, "c": 5.454, "beta": 104.97}, "sites": [["Ag", "4i", 0.3061, 0, 0.817], ["Ag", "4i", 0.4108, 0, 0.4538], ["Al", "2a", 0, 0, 0], ["F", "2b", 0, 0.5, 0], ["F", "4i", 0.0581, 0, 0.7716], ["F", "4i", 0.0933, 0, 0.2485], ["F", "4i", 0.274, 0, 0.2447]], "relaxed_in": "r²SCAN", "starting_structure": "a calculated one from the Alexandria database"}, "ground_state": {"method": "r²SCAN", "program": "dft", "energy_above_hull_meV_per_atom": 47, "magnetic_order": "none"}, "notes_on_the_results": {"notes": ["By Löwdin's projections, Al's p orbital along the axis of Vzz holds 0.38 electrons, and the two across it 0.39 each on average. These counts move charge from anions to cations, so they compare only between sites with like neighbours, and to about 0.03 electron. In our tests an imbalance of under 0.2 electron followed the gradient poorly.", "Where the asymmetry is near 1, Vzz's sign and axis say little."]}, "run_times": {"this_property": ["r²SCAN single point with electric field gradients (12 atoms, 240 k-points): 20 s on 4 vCPUs (AMD EPYC).", "r²SCAN single point (12 atoms, 240 k-points): 21 s on 4 vCPUs (AMD EPYC).", "Together these used 2.7 vCPU-minutes."]}}